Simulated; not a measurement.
{"formula": "ZnTe5", "space_group": "Cmmm", "property": "electric field gradients and quadrupole couplings", "method": {"name": "r²SCAN+rVV10", "program": "dft", "known_error": "In our tests on 74 crystals, 83 quadrupole couplings of various elements lay typically 10% from the measured ones, and within 25% four times in five, though small ones can be far off."}, "notes": ["The gradients are for atoms at rest. Vzz is the tensor's principal value of largest size. A coupling is the size of eQVzz/h, for the isotope's tabulated quadrupole moment Q (Stone, IAEA, INDC(NDS)-0833, 2021). A site's number counts its element's sites in the structure's order.", "Spin–orbit coupling is left out, which can move the gradients at and beside Te. In our tests it moved some heavy elements' by next to nothing, and Bi's in Bi₂Se₃ by over half."], "caution": "Some of these results are doubtful; see the notes after them.", "structure": {"cell": {"a": 4.136, "b": 14.205, "c": 6.08}, "sites": [["Zn", "2a", 0, 0, 0], ["Te", "2d", 0, 0, 0.5], ["Te", "4i", 0, 0.3635, 0], ["Te", "4j", 0, 0.3463, 0.5]], "relaxed_in": "r²SCAN+rVV10", "starting_structure": "a calculated one from the Alexandria database"}, "values": {"sites": {"Zn": {"Vzz_1e21_V_per_m2": 4.73, "asymmetry": 0.11, "Vzz_axis": "along c (towards a neighbouring Te)", "isotope": "67Zn", "quadrupole_coupling_size_MHz": 13.9, "highest_NQR_line_MHz": 4.17}, "Te1": {"Vzz_1e21_V_per_m2": -67.4, "asymmetry": 0.11}, "Te2": {"Vzz_1e21_V_per_m2": 38.8, "asymmetry": 0.07}, "Te3": {"Vzz_1e21_V_per_m2": 19.3, "asymmetry": 0.47}}}, "ground_state": {"method": "r²SCAN+rVV10", "program": "dft", "energy_above_hull_meV_per_atom": 131, "magnetic_order": "none"}, "notes_on_the_results": {"notes": ["At Te1, Te2 and Te3, a coarser mesh of k-points may change the gradient by up to a quarter, or by 0.04 × 10²¹ V/m² where it is small."]}, "run_times": {"this_property": ["r²SCAN+rVV10 single point with electric field gradients, 2 runs (6 atoms): 15 s (1,050 k-points) and 23 s (2,240 k-points) on 16 vCPUs (Intel Xeon)."]}}